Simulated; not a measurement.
{"formula": "ZnRhSnS4", "space_group": "Imma", "property": "Mössbauer parameters", "of": {"nucleus": "119Sn"}, "method": {"name": "r²SCAN", "program": "dft", "known_error": "In our tests its isomer shifts missed 27 measured ones by 0.12 mm/s on average, and its splittings were typically a quarter off, and too large for tin(II)."}, "notes": ["The parameters are for atoms at rest. Velocities are for the γ ray of 23.87 keV. The splitting has the sign of eQVzz, for the excited level's tabulated quadrupole moment Q of −132 mb (Stone, IAEA, INDC(NDS)-0833, 2021).", "The hyperfine field rests on the calculated magnetic order, leaves out its orbital and dipolar parts, and isn't given as a value. At Sb in Pd₂MnSb it was 15% too large (Phys. Rev. C 13, OSTI 7362589).", "The isomer shift is against CaSnO₃ or SnO₂, from the density at the nucleus by a straight line that is fitted to the measured shifts of 27 sites. How well it ranks similar crystals hasn't been tested.", "Spin–orbit coupling is left out, which can move the gradients at and beside Sn. In our tests it moved some heavy elements' by next to nothing, and Bi's in Bi₂Se₃ by over half.", "The gradients are those of the magnetic state, whose order, uneven filling of the orbitals or slight distortion can give a site a gradient or an asymmetry that the structure's symmetry forbids.", "A range runs over a site's atoms, which the magnetic state makes differ.", "The remaining notes are on the crystal's structure and ground state.", "The magnetic orders were compared without spin–orbit coupling, which is strong on Rh, and can change which is lowest."], "caution": "The crystal's structure or ground state is in some doubt; see the notes after the results.", "structure": {"cell": {"a": 7.377, "b": 7.392, "c": 10.052}, "sites": [["Zn", "4e", 0, 0.25, 0.6349], ["Rh", "4c", 0.25, 0.25, 0.25], ["Sn", "4a", 0, 0, 0], ["S", "8h", 0, 0.0309, 0.2524], ["S", "8i", 0.2463, 0.25, 0.0136]], "relaxed_in": "r²SCAN", "starting_structure": "a calculated one from the Alexandria database"}, "values": {"sites": {"Sn": {"isomer_shift_mm_per_s": {"from": 1.71, "to": 1.73}, "quadrupole_splitting_mm_per_s": 0.53, "Vzz_1e21_V_per_m2": -6.39, "asymmetry": 0.01, "Vzz_axis": "at 16° to its shortest bond (to S)", "contact_hyperfine_field_T": null}}}, "ground_state": {"method": "r²SCAN", "program": "dft", "energy_above_hull_meV_per_atom": 89, "magnetic_order": "antiferromagnetic"}, "notes_on_the_results": {"notes": ["At Sn the calculation gives a contact hyperfine field of size 0.0 to 1.0 T.", "By Löwdin's projections, Sn's valence shell holds 1.31 s and 1.92 p electrons, of which the p orbital along the axis of Vzz holds 0.65 electrons, and the two across it 0.63 each on average. These counts move charge from anions to cations, so they compare only between sites with like neighbours, and to about 0.03 electron. In our tests an imbalance of under 0.2 electron followed the gradient poorly. In a few test crystals an s electron was worth about +3.6 mm/s of shift, and a p electron −0.4.", "The remaining notes are on the crystal's structure and ground state.", "Only some starts reach its moments, and DFT often gives such a metal moments that the real one lacks, so this one's may not be real."]}, "run_times": {"this_property": ["r²SCAN single point with electric field gradients, 2 runs (28 atoms, spin-polarised): 42 s (96 k-points) and 71 s (196 k-points) on 16 vCPUs (AMD EPYC).", "r²SCAN single point (28 atoms, 192 k-points, spin-polarised): 83 s on 16 vCPUs (AMD EPYC).", "Together these used 52 vCPU-minutes."]}}